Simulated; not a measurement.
{"property": "capture of carriers at a defect's level", "host": "silicon", "formula": "Si", "space_group": "Fd-3m", "defect": "an interstitial Si", "symbol": "Si_i", "level": "(+1/0)", "method": "Every value is calculated by DFT, and not measured, in our plane-wave PAW DFT code. Each is under its method's name: the screened hybrid HSE06; DD-r²SCAN, which is r²SCAN with a share of 1/ε∞ = 0.089 of unscreened exact exchange; the middle-range hybrid HISS; or plain r²SCAN, whose gap is too narrow. The cell has 216 sites, on r²SCAN's lattice, with a shifted 2×2×2 k-mesh and smooth cutoffs centred on 300 eV (HSE06, DD-r²SCAN, HISS and r²SCAN). Each charge's start came from a search of many sites, shapes and spins in r²SCAN and HSE06, on an earlier build. HSE06 relaxed those starts. To find two states that a downhill path joins, one charge's structure is then given the other charge and relaxed. Each method relaxed both states at those spins, and followed each along the line through the minima, with closed shells kept unpolarised. Lower electronic states were searched for at both minima's structures, and not at the other points. The points take a looser SCF tolerance than the default, which moved a test's energy by under 0.2 meV. Where the carrier leaves its orbital on the defect, the difference of the two curves is extended as a straight line. Levels have Kumagai and Oba's correction (Phys. Rev. B 89, 195205), and count from that method's own band edges. Cross-sections follow Alkauskas, Yan and Van de Walle (Phys. Rev. B 90, 075202), on each method's anharmonic curves. All take HSE06's electron–phonon coupling with the bands within 26 meV of the edge, uncorrected for the cell's charge, and a point charge's Sommerfeld factor at HSE06's harmonic mean mass. That analysis is by our own code. There is no spin–orbit coupling, dispersion term, vibrational entropy or narrowing of the gap by vibrations.", "lab_check": {"result": "This kind missed most of the marks that were set before it was compared with measurements. Only its levels passed. The figures are HSE06's, mostly for Si, Ge and GaN, and no gate oxide or silicon nitride was checked.", "levels": "Passed in HSE06 and DD-r²SCAN, and missed in the other two. 55 of 57 were found, and missed by 0.13 eV on average (10% of the gap), and by up to 0.67. DD-r²SCAN's missed by 0.13, HISS's by 0.18 and r²SCAN's by 0.28. Differences within a host missed by 0.14 eV, which is 90% of their mean size, though those over 0.2 eV had the right sign in 93% of pairs. The only three in oxides (Ga₂O₃ and ZnO) were all about 0.4 eV too shallow (34 to 71% of their depth). HSE06's gaps of GaN and AlN are 8% too narrow, and the other hybrids' 5 to 16% too wide. Oxides' gaps may be further off.", "relaxation_energies": "Missed. 20 were too large by 0.17 eV on average (53% of the measured mean), as an offset and not a factor, and the other hybrids' were larger still. In GaN about 0.07 eV of that comes from how the measured ones are defined. Changes within a host were good to 28%, and those over 0.1 eV had the right sign in 96% of pairs. Ten phonon energies were 37% too low, largely as they leave out the ions beyond the cell.", "light": "Missed. All 16 energies were too low, by 0.45 eV on average (17%; DD-r²SCAN's missed by 12% and HISS's by 11%) and by up to 1.3 in ZnO, though changes over 0.2 eV within a host all had the right sign. Ten widths in GaN were within 11% on average, but their order was unreliable.", "cross_sections": "Missed badly. 30 of 44 got a value. The 16 that release under three times their relaxation energy were off by a median factor of 10, and by up to 10⁵. The other 14 were off by a median factor of about 6,000, and by up to 10¹⁰ or more, nearly all too low, as were all 7 at attractive centres.", "barriers": "Missed. The cross-sections' own had a value for only 11, which missed by 0.02 eV on average, or as much as their size. Of the 16 classical barriers on the curves, 8 were under 0.1 eV, and the rest were 0.12 to 2.3 eV. So a high barrier or a small cross-section here doesn't show that the real capture is slow."}, "known_error": "A random sample, of 69 levels of 25 defects, was repeated in HSE06 in a cell about twice as large, at one k-point. In gaps over 2 eV the levels moved by 0.3% of the gap on average, the relaxation energies by 1.5% of their mean and the barriers by 5% of theirs. In narrower gaps those were 1.3%, 7% and 27%, the last mostly in a few cases. Cross-sections typically moved under twofold, but at worst by over 10⁵ (in Ge). By the later, fuller set of those repeats, about one in nine distances between the minima, and one in seven Huang–Rhys factors, moved by 10% or more. Searching 26 crossings in all coordinates changed their barriers by about 20% of their mean, and lowered 5 by over 0.1 eV. In a small cell, VASP's HSE06 repeated 172 sums of the two relaxation energies to 0.3% of their mean in the wider gaps, and to 0.5% in the narrower. In one more it ended in another electronic state, and was 55% higher. A barrier that rests on an extended curve is rough. Searching 61 defects again, with three times the random moves, found a lower state at 7 of their 183 stable charges (4%).", "definitions": "Q is the mass-weighted distance along the straight line from the higher charge's minimum (x = 0) to the lower's (x = 1). A charge's relaxation energy is its energy at the other's structure above its own minimum. Its phonon energy is from the cell's curvature along Q about that minimum, and its Huang–Rhys factor counts the phonons in its relaxation. A barrier on the curves is the least classical energy at which the two states meet, with the carrier at its band's edge. Tunnelling or a crossing off the line can make a real activation energy far lower, and a repulsive centre's field adds to it. Marcus's is (released − λ)²/4λ, for the mean relaxation energy λ, where the two are within twofold. A capture is inverted if it releases more than the final charge's relaxation energy. Light's energies are vertical ones, between the level and that band's edge. They're given where they lie in the gap and both charges keep the carrier on the defect, and don't show that it glows. A width is at half height, for a Gaussian. It takes one vibration along the line for all those in the cell, and so is narrower than they would give wherever soft and stiff ones both take part. A cross-section is for direct capture by many phonons alone, into one final structure, and is the coefficient over √(3kT/m), with the density-of-states mass. It leaves out capture through excited or hydrogen-like states, other vibrations, Auger capture and light, so a real one can be far larger. The carrier is taken to be in its band, though many oxides trap holes by themselves. A host's atom between the sites, with an empty site beside it, has sometimes just swung aside by about 1 Å, with its bonds whole. A small v is a vacancy.", "notes_with_values_in_HSE06_unless_they_name_another_method": ["Some of these results are doubtful; see the notes after them."], "band_gap_eV": {"HSE06": 1.14, "DD-r²SCAN": 1.15, "HISS": 1.42, "r²SCAN": 0.77}, "level_above_valence_band_eV": {"HSE06": 0.34, "DD-r²SCAN": 0.39, "HISS": 0.55, "r²SCAN": 0.51}, "distance_between_the_minima_u½Å": {"HSE06": 5.32, "DD-r²SCAN": 5.58, "HISS": 4.86, "r²SCAN": 8.68}, "longest_move_of_an_atom_Å": {"HSE06": 0.82, "DD-r²SCAN": 0.86, "HISS": 0.73, "r²SCAN": 1.29}, "states": [{"charge": 1, "net_spin_μB": 1, "structure_in_HSE06": "One Si lies between the sites, with 7 Si at 2.31 to 2.71 Å. Of the host's other atoms, these have drawn apart: Si–Si from 2.36 to 3.14 Å.", "relaxation_energy_eV": {"HSE06": 0.31, "DD-r²SCAN": 0.35, "HISS": 0.35, "r²SCAN": 0.64}, "phonon_energy_meV": {"HSE06": 12, "DD-r²SCAN": 13, "HISS": 14, "r²SCAN": 32}, "Huang_Rhys_factor": {"HSE06": 25.0, "DD-r²SCAN": 28.0, "HISS": 25.0, "r²SCAN": 20.0}}, {"charge": 0, "net_spin_μB": 0, "structure_in_HSE06": "One Si lies between the sites, with 7 Si at 2.33 to 2.89 Å. One Si lies between the sites, with 7 Si at 2.33 to 2.89 Å. A 4-fold site of Si is empty, 1.39 Å from the Si and 1.39 Å from the Si. Those two atoms are 2.39 Å apart.", "relaxation_energy_eV": {"HSE06": 0.47, "DD-r²SCAN": 0.44, "HISS": 0.4, "r²SCAN": 0.13}, "phonon_energy_meV": {"HSE06": 17, "DD-r²SCAN": 16, "HISS": 16, "r²SCAN": 20}, "Huang_Rhys_factor": {"HSE06": 27.0, "DD-r²SCAN": 28.0, "HISS": 25.0, "r²SCAN": 6.8}}], "electron_capture": {"reaction": "Si_i(+1) + e⁻ → Si_i(0)", "centre": "attractive", "energy_released_eV": {"HSE06": 0.8, "DD-r²SCAN": 0.76, "HISS": 0.87, "r²SCAN": 0.26}, "barrier_rests_on_an_extended_curve_in": "HSE06, DD-r²SCAN and HISS", "barrier_on_the_curves_eV": {"HSE06": 0.13, "DD-r²SCAN": "0.1 to 0.3, by where the extension begins", "HISS": 0.35, "r²SCAN": "not found, as the level stops moving"}, "Marcus's_barrier_eV": {"HSE06": 0.11, "DD-r²SCAN": 0.08, "HISS": 0.17}, "emitted_light_eV": {"HSE06": 0.33, "DD-r²SCAN": 0.32, "HISS": 0.47, "r²SCAN": 0.13}, "its_width_at_0_K_eV": {"HSE06": 0.14, "DD-r²SCAN": 0.13, "HISS": 0.14}, "absorbed_light_that_frees_the_carrier_eV": {"HSE06": 1.11, "DD-r²SCAN": 1.1, "HISS": 1.21}, "no_cross_section": "No usable electron–phonon coupling was obtained."}, "hole_capture": {"reaction": "Si_i(0) + h⁺ → Si_i(+1)", "centre": "neutral", "energy_released_eV": {"HSE06": 0.34, "DD-r²SCAN": 0.39, "HISS": 0.55, "r²SCAN": 0.51}, "barrier_rests_on_an_extended_curve_in": "HSE06, DD-r²SCAN and HISS", "barrier_on_the_curves_eV": {"HSE06": 0.0, "DD-r²SCAN": 0.0, "HISS": 0.07, "r²SCAN": 0.05}, "Marcus's_barrier_eV": {"HSE06": 0.0, "DD-r²SCAN": 0.0, "HISS": 0.02}, "emitted_light_eV": {"HISS": 0.2}, "its_width_at_0_K_eV": {"HISS": 0.12}, "absorbed_light_that_frees_the_carrier_eV": {"HSE06": 0.8, "DD-r²SCAN": 0.83, "HISS": 0.95, "r²SCAN": 0.64}, "direct_multiphonon_cross_section_at_300_K_cm²": {"HSE06": 4.9e-14, "DD-r²SCAN": 4.6e-14, "HISS": 3.7e-15}, "its_range_among_the_hybrids_in_decades": 1.1, "in_HSE06": {"coupling_eV_per_u½Å": 0.011, "coupling_taken_at": "Si_i(+1)", "Sommerfeld_factor_at_300_K": 1.0, "coefficient_at_300_K_cm³_per_s": 7.6e-07, "cross_section_cm²": {"150 K": 8.6e-14, "450 K": 3.3e-14}, "its_activation_energy_near_300_K_eV": -0.02}}, "agreement_between_methods": {"the_level_lies": {"in the gap's lower half": "HSE06, DD-r²SCAN and HISS", "in the gap's upper half": "r²SCAN"}, "the_lower_barrier_on_the_curves_is": {"the hole's": "HSE06 and HISS"}, "the_electron's_capture_is": {"inverted": "HSE06, DD-r²SCAN, HISS and r²SCAN"}, "the_hole's_capture_is": {"inverted": "HSE06, DD-r²SCAN and HISS", "not inverted": "r²SCAN"}, "range_of_λ_among_the_hybrids_as_percent_of_its_mean": 6}, "atoms_in_HSE06": {"orbital_that_takes_the_carrier": "By Löwdin's projections at x = 0.43 and one k-point, which can make like atoms differ, it has 36% on Si2 (mostly p), 7% on Si3 (mostly p) and 7% on Si1 (mostly p), and 8% on the half of the atoms that is furthest from the defect.", "bonds_and_near_distances_that_change_most_Å_from_+1_to_0": ["Si4–Si1 2.592 → 2.884", "Si5–Si1 2.663 → 2.895", "Si6–Si1 2.664 → 2.895", "Si8–Si1 2.706 → 2.486", "Si7–Si1 2.705 → 2.486", "Si2–Si8 2.392 → 2.486"], "columns": "atom | place at x = 0, in Å from the defect's middle | move to x = 1, in Å | moments at x = 0 and 1, in μB", "nearest_atoms": ["Si1 | 0.00 0.00 0.00 | 0.32 0.19 0.32 | 0.09 0.00", "Si2 | 1.55 0.70 1.55 | 0.46 -0.51 0.46 | 0.24 0.00", "Si3 | -0.33 2.35 -0.33 | 0.03 -0.01 0.03 | 0.11 0.00", "Si4 | -1.70 0.97 -1.70 | 0.05 -0.02 0.05 | 0.06 0.00", "Si5 | -1.56 -1.82 1.16 | -0.02 -0.01 -0.03 | 0.01 0.00", "Si6 | 1.16 -1.82 -1.56 | -0.03 -0.01 -0.02 | 0.01 0.00", "Si7 | -0.18 -0.53 2.65 | -0.10 -0.02 -0.04 | 0.03 0.00", "Si8 | 2.65 -0.54 -0.18 | -0.04 -0.02 -0.10 | 0.03 0.00", "Si9 | -2.95 -0.44 -0.22 | 0.02 0.00 -0.01 | 0.01 0.00", "Si10 | -0.22 -0.44 -2.95 | -0.01 0.00 0.02 | 0.01 0.00"]}, "curves_in_HSE06": {"columns": "x | Q in u½Å | the cell's energy in eV above its own minimum, of Si_i(+1) | of Si_i(0). Brackets mark a point that the curve leaves out, as one charge's electrons are changing their state there or before it, and a dash one that wasn't obtained.", "points": ["-1.42 | -7.57 | 2.961 | –", "-1.09 | -5.83 | 1.186 | –", "-0.73 | -3.88 | 0.339 | (1.114)", "-0.36 | -1.94 | 0.088 | (0.794)", "0.00 | 0.00 | 0.000 | 0.466", "0.14 | 0.76 | 0.009 | 0.365", "0.29 | 1.52 | 0.033 | 0.277", "0.43 | 2.28 | 0.066 | 0.198", "0.57 | 3.04 | 0.108 | 0.126", "0.71 | 3.80 | 0.160 | 0.064", "0.86 | 4.56 | 0.228 | 0.018", "1.00 | 5.32 | 0.313 | 0.000", "1.36 | 7.26 | (0.241) | 0.162", "1.68 | 8.96 | – | 0.627", "2.00 | 10.63 | – | 1.384", "2.36 | 12.57 | – | (2.452)"]}, "host_crystal": {"primitive_cell_Å": ["0.0000 2.7221 -2.7221", "-2.7221 -2.7221 0.0000", "0.0000 2.7221 2.7221"], "supercell_matrix": [[-3, -6, -3], [-3, 0, 3], [-3, 0, -3]], "nearest_image_Å": 16.3, "means_over_directions_in_HSE06": {"optical_permittivity": 11.22, "static_permittivity": 11.2}, "masses_of_one_band_and_valley_in_HSE06": {"electron": {"density_of_states": 0.32, "harmonic_mean": 0.26}, "hole": {"density_of_states": 0.57, "harmonic_mean": 0.22}}}, "notes_on_the_results": {"notes_with_values_in_HSE06_unless_they_name_another_method": ["This Si_i(+1) lies 0.27 eV above the lowest that was found at that charge, and so is metastable. The level between the two charges' lowest states is at 0.60 eV from the valence band's edge.", "Si_i(+1) is never the lowest charge (a negative U), by at least 0.04 eV: +2 and 0 are equal at 0.65 eV from the valence band's edge.", "In HSE06, DD-r²SCAN and HISS an atom moves by over 0.6 Å, so one straight vibration describes the change only roughly.", "In DD-r²SCAN the range of the electron's barrier includes an extension from a point at which two orbitals seem to mix, which tends to be too high.", "In r²SCAN an atom ended over 0.25 Å from its start, so the values are for another structure than HSE06's.", "In r²SCAN the level stops moving along the line before it reaches the conduction band. An excited state, which an extended curve may follow, or other motions could still take it there, so this doesn't show that electrons are captured slowly.", "In r²SCAN the carrier moves to other atoms on the way to the conduction band, and the curves follow it. Its first orbital might still reach the band.", "In r²SCAN the carrier changes its orbital on the defect between the minima. The curves keep to one orbital, so barriers beyond that change are less sure.", "In r²SCAN a curve has a hump between the minima, so the straight line is a poor path, and its barriers, phonon energies and cross-sections may be far off."]}, "run_times": ["HSE06 relaxation and search for lower electronic states in our DFT code, 4 runs (217 atoms): 28 to 51 s each on one H100.", "HSE06 in our DFT code: both charges' relaxations, the points of both curves, and the searches for lower electronic states (217 atoms): 349 s on one H100.", "HSE06 relaxation of the perfect supercell, and band edges in the primitive cell, in our DFT code (216 atoms): 23 s on one H200.", "HSE06 electron–phonon couplings with the band edges in our DFT code (217 atoms): 222 s on one H100.", "DD-r²SCAN in our DFT code: both charges' relaxations, the points of both curves, and the searches for lower electronic states (217 atoms): 515 s on one H100.", "DD-r²SCAN relaxation of the perfect supercell, and band edges in the primitive cell, in our DFT code (216 atoms): 19 s on one H200.", "HISS in our DFT code: both charges' relaxations, the points of both curves, and the searches for lower electronic states (217 atoms): 348 s on one H100.", "HISS relaxation of the perfect supercell, and band edges in the primitive cell, in our DFT code (216 atoms): 29 s on one H100.", "r²SCAN in our DFT code: both charges' relaxations, the points of both curves, and the searches for lower electronic states (217 atoms): 3,871 s on 32 vCPUs (AMD EPYC 9755).", "r²SCAN relaxation of the perfect supercell, and band edges in the primitive cell, in our DFT code (216 atoms): 36 s on 32 vCPUs (AMD EPYC)."]}